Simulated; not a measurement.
{"formula": "Tl2Cr2TeSe6", "space_group": "C2/m", "property": "Bader charges", "method": {"name": "r²SCAN+rVV10, with Bader's analysis of the density", "program": "our DFT code", "known_error": "In our tests on over 100 crystals, our DFT code's and VASP's mean charges of an element differed by 0.01 e in the median, and by about 0.3 e at most, in perchlorates, where our DFT code's match a calculation with all the electrons."}, "notes": ["A Bader charge is not an oxidation state: in a salt it's usually smaller, and in an alloy it also counts how the atoms share the space.", "Our own script averages the atoms' charges, and gives any maximum of the density on a bond between two like atoms of a non-metal or metalloid to those atoms.", "The values leave out spin–orbit coupling.", "The remaining notes are on the crystal's structure and ground state.", "The ground state's two gaps alone don't show whether spin–orbit coupling has inverted the bands.", "r²SCAN+rVV10 can choose the wrong magnetic order, or give one to a crystal that really has none."], "caution": "The crystal's structure or ground state is in some doubt; see the notes after the results.", "values": {"mean_charges_e": {"Tl": 0.57, "Cr": 1.26, "Te": 0.93, "Se": -0.77}, "mean_basin_volumes_Å3": {"Tl": 30.6, "Cr": 10.9, "Te": 21.4, "Se": 29.7}}, "structure": {"cell": {"a": 6.586, "b": 11.421, "c": 7.888, "beta": 104.95}, "sites": [["Tl", "4g", 0, 0.1573, 0], ["Cr", "4h", 0, 0.3321, 0.5], ["Te", "2c", 0, 0, 0.5], ["Se", "4i", 0.3033, 0, 0.3098], ["Se", "8j", 0.2392, 0.1776, 0.6909]], "relaxed_in": "r²SCAN+rVV10", "starting_structure": "a calculated one from the Alexandria database"}, "ground_state": {"method": "r²SCAN+rVV10", "program": "our DFT code", "energy_above_hull_meV_per_atom": 14, "magnetic_order": "ferromagnetic"}, "notes_on_the_results": {"notes": ["The remaining notes are on the crystal's structure and ground state.", "The gap depends on the magnetic order: on the k-points of the final runs in r²SCAN+rVV10, an order with opposed spins at +4.7 meV per Cr has a gap about 0.5 eV wider than the given order's.", "Calculated moments can open a gap as narrow as this crystal's in one that is really a metal, as r²SCAN's do in TaSe₂, though a real gap may also be wider."]}, "run_times": {"this_property": ["Our DFT code, r²SCAN+rVV10 single point with Bader charges (11 atoms, 160 k-points, spin-polarised): 22 s on 16 vCPUs (AMD EPYC)."]}}